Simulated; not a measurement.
{"formula": "LaCuAs2", "space_group": "P4/nmm", "property": "optical response and colour of a metal", "method": {"name": "r²SCAN", "program": "dft", "known_error": "In our tests on 21 metals, its reflectance near 633 nm missed the measured one by 4 percentage points in the median, but by 19 to 28 in copper, TiN and AuAl₂, and in an earlier test by 38 in VN."}, "notes": ["The spectrum is that of independent particles, without local fields or spin–orbit coupling. The free electrons' damping isn't calculated, but taken as 0.1 eV. The transitions between bands are smeared by 0.1 eV, and their lifetimes, which would smooth peaks and dips, are left out.", "A reflectance is a flat surface's at normal incidence, and the colour is that of its mirror reflection in daylight. They and ε are means over polarisations. The film is free-standing and has that mean ε, and the sunlight is AM1.5G. The sphere is far smaller than the wavelength, and a value for a range is a mean over photon energy. The dip is the lowest clear local minimum from 390 to 750 nm, and its place is only rough.", "r²SCAN puts the filled d bands of Cu too high, so any transitions from them begin too low, in a true metal by some tenths of an eV. r²SCAN misplaces the f levels of La, so the transitions from or to them are unreliable.", "The lowest plasmon is taken as the first energy at which ε₁ rises through zero with an ε₂ under 2, or under 5 if that zero is sharp. The strongest peak of energy loss can lie far higher. Over 8 eV ε₁ often grazes zero, so the plasmon can be many eV wide, and another zero could have counted. Its energy hasn't been tested against measurement."], "values": {"unscreened_plasma_energy_of_free_electrons_eV": 5.03, "least_unscreened_plasma_energy_over_polarisations_eV": 0.84, "polarisation_of_plasmon_and_onset": "across c", "lowest_plasmon_eV": 15.1, "interband_onset_eV": null, "reflectance_percent": {"450 nm": 44, "550 nm": 39, "633 nm": 38, "650 nm": 38}, "permittivity_at_633_nm": {"ε1": 6.4, "ε2": 10}, "dip_in_reflectance": {"wavelength_nm": 630, "reflectance_percent": 38}, "interband_ε2": {"0.5 eV": 30, "0.75 eV": 12, "1 eV": 9.0, "1.25 eV": 8.4, "1.5 eV": 7.4, "2 eV": 9.9, "3 eV": 16, "5 eV": 9.2}, "colour_CIELAB": {"L*": 69, "a*": 2, "b*": -5, "C*": 5}, "sunlight_absorbed_by_an_opaque_piece_percent": 48, "daylight_through_a_10_nm_film_percent": 37, "width_of_hyperbolic_range_eV": 1.14, "absorption_of_a_small_sphere_in_water_um2_per_um3": {"400 to 700 nm": 13, "700 to 1350 nm": 8.4}, "mean_interband_ε2_from_800_to_2500_nm": 11}, "structure": {"origin_choice": 2, "cell": {"a": 4.011, "c": 10.382}, "sites": [["La", "2c", 0.25, 0.25, 0.2611], ["Cu", "2a", 0.75, 0.25, 0], ["As", "2b", 0.75, 0.25, 0.5], ["As", "2c", 0.25, 0.25, 0.8583]], "relaxed_in": "r²SCAN", "starting_structure": "a calculated one from the Open Quantum Materials Database"}, "ground_state": {"method": "r²SCAN", "program": "dft", "energy_above_hull_meV_per_atom": 6, "magnetic_order": "none"}, "notes_on_the_results": {"notes": ["The free electrons' plasma energy is 5.03 eV (6.1 across c and 0.8 along c). The plasmon is given for light polarised across c, where the crystal conducts best. That polarisation's ε₁ first rises through zero at 1.76 eV, but with an ε₂ of 8.5 that is too damped to count as a plasmon. The lowest zero that is sharp, or has little loss, is the plasmon at 15.10 eV.", "Up to 8 eV, the mean ε₂ of the transitions between bands has local peaks of 31 at 0.5 eV and 16 at 3.0 eV. For light polarised across c, the ε₂ of the transitions between bands is already over 1 at 0.3 eV, the lowest energy that is looked at, so no onset is given. A clear window, in which it stays under 1 just above the plasmon, is looked for only where the plasmon lies under 5 eV.", "At 633 nm, depending on the polarisation, it reflects 37% across c and 41% along c, a contrast of 4 points.", "Between 0.5 and 5 eV, a small sphere of it in water absorbs with its most prominent peak at 1.59 eV, where its cross-section for each volume is 16 μm² per μm³ and ε is −3.3 + 7.7i for the polarisation that absorbs most. By 5 eV that cross-section has risen further, to 51. The sphere's plasmon needs ε₁ near −3.5 and a small ε₂.", "From 0.3 eV, the lowest energy that is looked at, to 1.44 eV the crystal is hyperbolic: ε₁ is negative for one polarisation and positive for another, and in both larger in size than ε₂. The loss matters least at 0.70 eV, where ε is −72 + 28i across c and 18 + 7.2i along c. Its upper end is set by the negative ε₁, and just beyond it ε is −7.6 + 7.8i across c.", "The remaining notes are on the crystal's structure and ground state.", "The crystal lies 6 meV per atom above another structure of this formula, one built by analogy in space group Fmm2."]}, "run_times": {"this_property": ["r²SCAN single point with independent-particle optics (8 atoms, 384 k-points, 192-point k-mesh for the optics, 134 bands, k·p interpolation between the k-points): 60 s on 4 vCPUs (AMD EPYC)."]}}